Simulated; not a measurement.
{"formula": "ZnMoF5", "space_group": "P2_1/c", "property": "Bader charges", "method": {"name": "r²SCAN+U (U = 2.7 eV on Mo), with Bader's analysis of the density", "program": "our DFT code", "known_error": "In our tests on over 100 crystals, our DFT code's and VASP's mean charges of an element differed by 0.01 e in the median, and by about 0.3 e at most, in perchlorates, where our DFT code's match a calculation with all the electrons."}, "notes": ["A Bader charge is not an oxidation state: in a salt it's usually smaller, and in an alloy it also counts how the atoms share the space.", "Our own script averages the atoms' charges, and gives any maximum of the density on a bond between two like atoms of a non-metal or metalloid to those atoms.", "The remaining notes are on the crystal's structure and ground state.", "The gap in r²SCAN+U may be too narrow, but a U on Mo or W can also open a gap in a crystal that is really a metal.", "r²SCAN+U can choose the wrong magnetic order, or give one to a crystal that really has none."], "caution": "The crystal's structure or ground state is in some doubt; see the notes after the results.", "values": {"mean_charges_e": {"Zn": 1.54, "Mo": 2.21, "F": -0.75}, "mean_basin_volumes_Å3": {"Zn": 9.5, "Mo": 13.0, "F": 14.6}}, "structure": {"cell": {"a": 5.079, "b": 10.223, "c": 7.736, "beta": 108.08}, "sites": [["Zn", "4e", -0.0124, -0.0011, 0.2832], ["Mo", "4e", 0.4074, 0.2417, 0.1341], ["F", "4e", 0.0778, 0.118, 0.1111], ["F", "4e", 0.1572, 0.1026, 0.5149], ["F", "4e", 0.2439, 0.6428, 0.8222], ["F", "4e", 0.3641, 0.5838, 0.2507], ["F", "4e", 0.3768, 0.1751, 0.874]], "relaxed_in": "r²SCAN+U (U = 2.7 eV on Mo)", "starting_structure": "a calculated one from the Alexandria database"}, "ground_state": {"method": "r²SCAN+U", "program": "our DFT code", "energy_above_hull_meV_per_atom": 67, "magnetic_order": "ferromagnetic", "kind_of_order_is_decided_in_this_method": false}, "notes_on_the_results": {"notes": ["The remaining notes are on the crystal's structure and ground state.", "The magnetic order is undecided, since the lowest states are too close to rank with confidence.", "The gap depends on the order: in r²SCAN+U and on the same k-points, another state, with opposed spins and no net moment, has a gap that is 0.12 eV wider."]}, "run_times": {"this_property": ["Our DFT code, r²SCAN+U single point with Bader charges (28 atoms, 96 k-points, spin-polarised): 51 s on 16 vCPUs (AMD EPYC)."]}}